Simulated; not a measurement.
{"formula": "ScZrTi2P2", "space_group": "I4mm", "property": "plasma frequency and Fermi velocity", "method": {"name": "r²SCAN", "program": "The DFT code and BoltzTraP2 26.3.1", "known_error": "In our tests on 28 metals, its plasma frequencies missed the measured ones by 13% in the median and were mostly too high, most of all in the magnets Fe and FeSn, at 1.7 and 2.6 times the measured."}, "notes": ["BoltzTraP2 interpolated the bands from 262 irreducible k-points. The sums over the Fermi surface are at 300 K, without spin–orbit coupling, averaged over magnetic domains. The plasma frequency is Drude's, unscreened. All electrons are taken to have one mean free path λ, which isn't calculated. Correlations that make electrons heavier are left out.", "These are the figures of the magnetic order that is given, and can change much with that order."], "caution": "The crystal's structure or ground state is in some doubt; see the notes after the results.", "values": {"plasma_frequency_eV": 2.63, "rms_fermi_velocity_1e5_m_per_s": 2.81, "resistivity_times_mean_free_path_1e-16_ohm_m2": 21.3, "lowest_plasma_frequency_eV": 1.99, "highest_plasma_frequency_eV": 2.89, "resistivity_times_mean_free_path_along_best_axis_1e-16_ohm_m2": 18.1, "resistivity_times_mean_free_path_along_worst_axis_1e-16_ohm_m2": 32.8}, "structure": {"cell": {"a": 3.711, "c": 14.422}, "sites": [["Sc", "2a", 0, 0, 0], ["Zr", "2a", 0, 0, 0.3577], ["Ti", "4b", 0, 0.5, 0.1794], ["P", "2a", 0, 0, 0.5496], ["P", "2a", 0, 0, 0.8089]], "relaxed_in": "r²SCAN", "starting_structure": "a calculated one from the Open Quantum Materials Database"}, "ground_state": {"method": "r²SCAN", "program": "dft", "energy_above_hull_meV_per_atom": 8, "magnetic_order": "antiferromagnetic", "kind_of_order_is_decided_in_this_method": false}, "notes_on_the_results": {"notes": ["The plasma frequency is 2.89 eV in the ab plane and 1.99 along c, with a root mean square of 2.63. On their own k-mesh, these sums have 0.55 states per eV and atom at the Fermi level.", "The resistivity times λ is 18.1 × 10⁻¹⁶ Ω m² in the ab plane and 32.8 along c, with a harmonic mean of 21.3.", "The remaining notes are on the crystal's structure and ground state.", "The magnetic order is undecided, since the lowest states are too close to rank with confidence. Only some starts reach its moments, and DFT often gives such a metal moments that the real one lacks, so this one's may not be real.", "In its magnetic order, a distortion shifts atoms by up to 0.01 Å, which is averaged out in the structure that is given."]}, "run_times": {"this_property": ["r²SCAN single point with band energies, 3 runs (12 atoms, 588 k-points, spin-polarised): from 70 s (bands at 128 k-points) to 93 s (bands at 320 k-points) on 16 vCPUs (AMD EPYC), summing to 4.2 min.", "BoltzTraP2, band interpolation and Boltzmann transport, 2 runs (12 atoms): 4 s (12 bands, 128 irreducible k-points) and 4 s (14 bands, 262 irreducible k-points) on 4 vCPUs (Intel Xeon).", "Together these used 68 vCPU-minutes."]}}